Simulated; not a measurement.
{"formula": "Nb2O5", "space_group": "C2/m", "property": "point defect", "of": {"defect": "interstitial H"}, "method": {"name": "HSE06 supercell at one k-point, with the atoms relaxed from where r²SCAN left them after a search in PBEsol, and corrected for its size, with r²SCAN's changes of energy in a larger supercell of 140 atoms", "program": "VASP 6.6.1, with our DFT code for the band gap and the permittivities, and pydefect 0.10.1 for the correction", "known_error": "Hydrogen's levels were 0.09 eV from measured ones on average in eight semiconductors, though in wide gaps it came out deep where a shallow state is also seen; those tests had no larger supercell and no relaxation in the hybrid."}, "notes": ["Charges from +1 to −1 were calculated, in a supercell of 63 atoms whose images lie 9.5 Å apart. There, at one mean-value k-point, away from Γ, VASP relaxed 15 defect structures with PBEsol, and then, with r²SCAN, the best at each charge that the defect held. A relaxation stops, often at its first step in the second functional, once it is predicted to gain under 4 meV more in the first or 8 meV in the second, and that gain is counted. One that runs out of steps may have up to 50 meV left. The size correction (after Kumagai and Oba) uses a static permittivity of 12 to 27 by axis.", "Only its likeliest places were calculated, so a lower one may have been missed. Only the nearest neighbours are listed, so longer bonds may be left out.", "In such a compound of Nb, HSE06's gap may be too wide as well as too narrow, and the levels' depths err with it.", "The remaining notes are on the crystal's structure and ground state.", "The gap in r²SCAN is typically 20 to 30% too narrow, by our tests."], "caution": "Some of these results are doubtful; see the notes after them.", "structure": {"cell": {"a": 12.895, "b": 3.824, "c": 3.983, "beta": 90.7}, "sites": [["Nb", "4i", 0.1463, 0, 0.0664], ["O", "2a", 0, 0, 0], ["O", "4i", 0.1487, 0, 0.512], ["O", "4i", 0.3152, 0, 0.996]], "relaxed_in": "r²SCAN", "starting_structure": "a calculated one from the Materials Project"}, "values": {"host_band_gap_eV": 3.81, "stable_charges": [1, 0], "transition_levels": [{"charges": "+1/0", "above_valence_band_eV": null, "below_conduction_band_eV": null}]}, "ground_state": {"method": "r²SCAN", "program": "our DFT code", "energy_above_hull_meV_per_atom": 8, "magnetic_order": "none"}, "notes_on_the_results": {"notes": ["VASP then relaxed the perfect cell and four of the defect's structures in HSE06, on the same lattice. The perfect cell's atoms moved by up to 0.03 Å, which gained 0.10 eV, and the defect's structures were given the same moves beforehand. The valence-band top is the perfect cell's highest level, moved by r²SCAN's step from its k-point to the true top. The gap of 3.81 eV is HSE06's by our DFT code on r²SCAN's structure, plus the 0.09 eV by which relaxing widened it at the cell's k-point.", "A carrier is widely spread in the hybrid. In so small a cell its exchange with itself and the size correction then make its level too deep, so that isn't settled.", "With r²SCAN, VASP also relaxed the states that are stable or nearly so in a larger supercell, of 140 atoms whose images lie 12.9 Å apart, and corrected them likewise. That changed their energies by +0.09 eV at +1, −0.01 eV at 0 and +0.18 eV at −1. HSE06 wasn't run in that cell, and its energies at those charges are given the same changes.", "As the Fermi level rises through the gap, the defect's charge goes from +1 to 0. (+1/0) isn't settled, and came out 3.49 eV above the valence-band top and 0.33 eV below the conduction-band bottom. No negative state was found to be stable in the gap (though the crossing (0/−1) lies only 0.25 eV inside the conduction band).", "Counting from the valence-band top, the study from r²SCAN's energies, in HSE06's gap of 3.72 eV on r²SCAN's structure, has (+1/−1) at 3.54 eV.", "At a charge of +1, it has 1 O at 1.00 Å. At a charge of 0, with one unpaired electron and 56% of the atoms' spin on two Nb, it has 1 O at 0.98 Å.", "At a charge of −1 it can rearrange, but the best such structure that was found misses being stable by 0.25 eV where it comes nearest: it has 2 Nb at 1.98 Å and 1 O at 2.19 Å, and one O atom has moved 1.1 Å away from it.", "The defect's own relaxation in HSE06 gained 0.04 eV at +1, 0.29 eV at 0 and 0.05 eV at −1. At a charge of 0 a carrier has a wide orbital, which in so small a cell gains up to 0.15 eV too much by exchange with itself, so it may be bound that much less.", "From H₂ gas at 1000 K and 1 bar, whatever else that would form, H⁺ costs −2.61 eV with the Fermi level at the valence-band top.", "The following capture's numbers are only for information, and aren't settled, since its level isn't. At a charge of 0 the defect can capture a hole from the valence-band top, which frees 3.49 eV. The atoms then move, by 2.0 amu^½ Å in mass-weighted distance, and give 0.43 eV to phonons, so the emission peaks at 3.06 eV. Of that relaxation, 0.22 eV is the correction for the cell's size, mostly for the ions' polarisation beyond it. The motion and its forces are only those within the cell. By the forces that set off that motion, the phonons' mean energy is 89 meV, and so the Huang–Rhys factor is 4.9. That makes the band 0.46 eV wide at half its height in the cold, and 0.48 eV at 300 K. The two states' parabolas cross 5.4 eV up, which is the classical barrier to capture without light. Any error in HSE06's gap passes into these energies.", "The remaining notes are on the crystal's structure and ground state.", "The crystal lies 8 meV per atom above another structure of this formula, a measured one (COD 1528678) in space group C2/c."]}, "run_times": {"this_property": ["Our DFT code, r²SCAN single point (7 atoms, 100 k-points): 2 s on 4 vCPUs (AMD EPYC 9R45).", "Our DFT code, HSE06 single point with band energies (7 atoms, 100 k-points, bands at 3 k-points): 19 s on 16 vCPUs (AMD EPYC).", "Our DFT code, r²SCAN single point with band energies (7 atoms, 192 k-points, bands at 4 k-points): 5 s on 4 vCPUs (Intel Xeon Platinum 8488C).", "Our DFT code, r²SCAN DFPT Γ-point phonons, permittivity and Born charges with their ground state (7 atoms, 100 k-points, further k-points of its own for the field's response): 43 s on 4 vCPUs (Intel Xeon 6975P-C).", "pydefect, finite-size charge corrections, 29 runs: 2 to 3 s each on 4 vCPUs (AMD EPYC), summing to 66 s.", "Its runs, timed or not, include those on the perfect crystal, and the semilocal search for the defect's structures."]}}